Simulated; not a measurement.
{"series": "the step X–F + H₂O → X–OH + HF (X is the site's own atom), at the dangling bonds in a stack of SiO₂ on the polar faces of 4H-SiC", "what_changes": "the site", "about": "These values are gathered from the members' own records, and the series may have further members that aren't given here. A pair of members is compared in the methods that have both. The methods disagree on it if two put it in opposite orders, each by more than any stated margin, and it's otherwise too close to tell if one is within that margin. Signs are counted likewise. A percentage is null where the mean size is within the margin. Agreement between methods doesn't show that they're right.", "quantities": [{"quantity": "the barrier from the start, in eV", "methods_and_checks": ["Plane-wave PAW DFT, with waves that fade out about a cutoff of 510 eV and end at 561, the one k-point (¼, ¼, ¼) and 0.01 eV of Gaussian smearing. A learned potential proposed each route, and r²SCAN and HSE06 each relaxed its ends and its elastic band, unless a member's note says otherwise. The other hybrids are single points on HSE06's path, and the other functionals on r²SCAN's. Each member has its own lowest route, so the partner atoms can differ, as well as what the series changes. A route has a start and an end. Each is this route's own local minimum, with the reactants or the products side by side, and their lowest form can lie well under it. A site alone was relaxed once from the clean stack's structure, with no search for lower forms. Against 10 measured activation energies of H₂'s reaction with dangling bonds and of the H's loss, with zero-point terms, HSE06 was 0.35 eV off on average (16% of their size). That missed our marks, but beat predicting no change between like cases. The others' mean misses were: HISS 0.36 eV (17%), r²SCAN 0.39 eV (18%). At the Si and Ge of a channel, its barriers counted from H₂ in the gas were on average 0.33 eV too low (21%), and its energies to free an H atom 0.48 eV too high (18%). Some of the measured barriers count from H₂ dissolved in the oxide, which could move that first error by 0.1 eV (6%) either way. Those are all in Si, SiGe, SiC or SiO₂, and no other material's, passivant's or step's energy was checked."], "members": [{"member": "a dangling bond on Si, backed by three C, at H183, 0.8 Å into the 4H-SiC from interface 1, the Si face, (0001), of 4H-SiC under SiO₂", "note": "In HSE06 the step between the relaxed ends differs from its name, as Si211–O284 also breaks. The two paths differ in whether Si211–O284 changes, so some of the functionals' spread may come from that.", "HSE06": 2.67, "HISS": 2.83, "r²SCAN": 2.65, "r²SCAN+rVV10": 2.61, "RPBE": 2.55}, {"member": "a dangling bond on Si, backed by three O, at H189, 4.6 Å into the amorphous SiO₂ from interface 1, the Si face, (0001), of 4H-SiC under SiO₂", "note": "In HSE06 the step between the relaxed ends differs from its name, as Si197–O284 also breaks. In HSE06 the program warned that an end may lie above its minimum, which would make the barrier from it too low. In r²SCAN the top still has the start's bonds unstretched. They change between other images, where a top of their own wasn't climbed, and could be higher. The two paths differ in whether Si197–O284 changes, so some of the functionals' spread may come from that.", "HSE06": 1.58, "HISS": 1.66, "r²SCAN": 1.52, "r²SCAN+rVV10": 1.51, "RPBE": 1.44}], "agreement": {"margin": 0.05, "all methods": {"on_each_member's_sign": {"agree": 2, "disagree": 0}, "on_each_pair's_order": {"agree": 1, "disagree": 0}}, "HISS against HSE06": {"on_each_member's_sign": {"agree": 2, "disagree": 0}, "on_each_pair's_order": {"agree": 1, "disagree": 0}, "mean_difference": 0.12, "mean_absolute_difference_as_percent_of_the_mean_size": 5.6, "mean_absolute_difference_in_changes_between_members_as_percent_of_their_mean_size": 7.3}, "r²SCAN against HSE06": {"on_each_member's_sign": {"agree": 2, "disagree": 0}, "on_each_pair's_order": {"agree": 1, "disagree": 0}, "mean_difference": -0.04, "mean_absolute_difference_as_percent_of_the_mean_size": 1.9, "mean_absolute_difference_in_changes_between_members_as_percent_of_their_mean_size": 3.7}, "r²SCAN+rVV10 against HSE06": {"on_each_member's_sign": {"agree": 2, "disagree": 0}, "on_each_pair's_order": {"agree": 1, "disagree": 0}, "mean_difference": -0.065, "mean_absolute_difference_as_percent_of_the_mean_size": 3.1, "mean_absolute_difference_in_changes_between_members_as_percent_of_their_mean_size": 0.9}, "RPBE against HSE06": {"on_each_member's_sign": {"agree": 2, "disagree": 0}, "on_each_pair's_order": {"agree": 1, "disagree": 0}, "mean_difference": -0.13, "mean_absolute_difference_as_percent_of_the_mean_size": 6.1, "mean_absolute_difference_in_changes_between_members_as_percent_of_their_mean_size": 1.8}}}, {"quantity": "the reverse barrier, in eV", "methods_and_checks": ["Plane-wave PAW DFT, with waves that fade out about a cutoff of 510 eV and end at 561, the one k-point (¼, ¼, ¼) and 0.01 eV of Gaussian smearing. A learned potential proposed each route, and r²SCAN and HSE06 each relaxed its ends and its elastic band, unless a member's note says otherwise. The other hybrids are single points on HSE06's path, and the other functionals on r²SCAN's. Each member has its own lowest route, so the partner atoms can differ, as well as what the series changes. A route has a start and an end. Each is this route's own local minimum, with the reactants or the products side by side, and their lowest form can lie well under it. A site alone was relaxed once from the clean stack's structure, with no search for lower forms. Against 10 measured activation energies of H₂'s reaction with dangling bonds and of the H's loss, with zero-point terms, HSE06 was 0.35 eV off on average (16% of their size). That missed our marks, but beat predicting no change between like cases. The others' mean misses were: HISS 0.36 eV (17%), r²SCAN 0.39 eV (18%). At the Si and Ge of a channel, its barriers counted from H₂ in the gas were on average 0.33 eV too low (21%), and its energies to free an H atom 0.48 eV too high (18%). Some of the measured barriers count from H₂ dissolved in the oxide, which could move that first error by 0.1 eV (6%) either way. Those are all in Si, SiGe, SiC or SiO₂, and no other material's, passivant's or step's energy was checked."], "members": [{"member": "a dangling bond on Si, backed by three C, at H183, 0.8 Å into the 4H-SiC from interface 1, the Si face, (0001), of 4H-SiC under SiO₂", "note": "In HSE06 the step between the relaxed ends differs from its name, as Si211–O284 also breaks. The two paths differ in whether Si211–O284 changes, so some of the functionals' spread may come from that.", "HSE06": 2.27, "HISS": 2.4, "r²SCAN": 2.22, "r²SCAN+rVV10": 2.18, "RPBE": 2.2}, {"member": "a dangling bond on Si, backed by three O, at H189, 4.6 Å into the amorphous SiO₂ from interface 1, the Si face, (0001), of 4H-SiC under SiO₂", "note": "In HSE06 the step between the relaxed ends differs from its name, as Si197–O284 also breaks. In HSE06 the program warned that an end may lie above its minimum, which would make the barrier from it too low. In r²SCAN the top still has the start's bonds unstretched. They change between other images, where a top of their own wasn't climbed, and could be higher. The two paths differ in whether Si197–O284 changes, so some of the functionals' spread may come from that.", "HSE06": 1.21, "HISS": 1.25, "r²SCAN": 1.1, "r²SCAN+rVV10": 1.09, "RPBE": 1.24}], "agreement": {"margin": 0.05, "all methods": {"on_each_member's_sign": {"agree": 2, "disagree": 0}, "on_each_pair's_order": {"agree": 1, "disagree": 0}}, "HISS against HSE06": {"on_each_member's_sign": {"agree": 2, "disagree": 0}, "on_each_pair's_order": {"agree": 1, "disagree": 0}, "mean_difference": 0.085, "mean_absolute_difference_as_percent_of_the_mean_size": 4.9, "mean_absolute_difference_in_changes_between_members_as_percent_of_their_mean_size": 8.5}, "r²SCAN against HSE06": {"on_each_member's_sign": {"agree": 2, "disagree": 0}, "on_each_pair's_order": {"agree": 1, "disagree": 0}, "mean_difference": -0.08, "mean_absolute_difference_as_percent_of_the_mean_size": 4.6, "mean_absolute_difference_in_changes_between_members_as_percent_of_their_mean_size": 5.7}, "r²SCAN+rVV10 against HSE06": {"on_each_member's_sign": {"agree": 2, "disagree": 0}, "on_each_pair's_order": {"agree": 1, "disagree": 0}, "mean_difference": -0.105, "mean_absolute_difference_as_percent_of_the_mean_size": 6.0, "mean_absolute_difference_in_changes_between_members_as_percent_of_their_mean_size": 2.8}, "RPBE against HSE06": {"on_each_member's_sign": {"agree": 2, "disagree": 0}, "on_each_pair's_order": {"agree": 1, "disagree": 0}, "mean_difference": -0.02, "mean_absolute_difference_as_percent_of_the_mean_size": 2.9, "mean_absolute_difference_in_changes_between_members_as_percent_of_their_mean_size": 9.4}}}, {"quantity": "the reaction energy, in eV", "methods_and_checks": ["Plane-wave PAW DFT, with waves that fade out about a cutoff of 510 eV and end at 561, the one k-point (¼, ¼, ¼) and 0.01 eV of Gaussian smearing. A learned potential proposed each route, and r²SCAN and HSE06 each relaxed its ends and its elastic band, unless a member's note says otherwise. The other hybrids are single points on HSE06's path, and the other functionals on r²SCAN's. Each member has its own lowest route, so the partner atoms can differ, as well as what the series changes. A route has a start and an end. Each is this route's own local minimum, with the reactants or the products side by side, and their lowest form can lie well under it. A site alone was relaxed once from the clean stack's structure, with no search for lower forms. Against 10 measured activation energies of H₂'s reaction with dangling bonds and of the H's loss, with zero-point terms, HSE06 was 0.35 eV off on average (16% of their size). That missed our marks, but beat predicting no change between like cases. The others' mean misses were: HISS 0.36 eV (17%), r²SCAN 0.39 eV (18%). At the Si and Ge of a channel, its barriers counted from H₂ in the gas were on average 0.33 eV too low (21%), and its energies to free an H atom 0.48 eV too high (18%). Some of the measured barriers count from H₂ dissolved in the oxide, which could move that first error by 0.1 eV (6%) either way. Those are all in Si, SiGe, SiC or SiO₂, and no other material's, passivant's or step's energy was checked."], "members": [{"member": "a dangling bond on Si, backed by three C, at H183, 0.8 Å into the 4H-SiC from interface 1, the Si face, (0001), of 4H-SiC under SiO₂", "note": "In HSE06 the step between the relaxed ends differs from its name, as Si211–O284 also breaks. The two paths differ in whether Si211–O284 changes, so some of the functionals' spread may come from that.", "HSE06": 0.39, "HISS": 0.43, "r²SCAN": 0.43, "r²SCAN+rVV10": 0.43, "RPBE": 0.35}, {"member": "a dangling bond on Si, backed by three O, at H189, 4.6 Å into the amorphous SiO₂ from interface 1, the Si face, (0001), of 4H-SiC under SiO₂", "note": "In HSE06 the step between the relaxed ends differs from its name, as Si197–O284 also breaks. In HSE06 the program warned that an end may lie above its minimum, which would make the barrier from it too low. In r²SCAN the top still has the start's bonds unstretched. They change between other images, where a top of their own wasn't climbed, and could be higher. The two paths differ in whether Si197–O284 changes, so some of the functionals' spread may come from that.", "HSE06": 0.36, "HISS": 0.41, "r²SCAN": 0.42, "r²SCAN+rVV10": 0.42, "RPBE": 0.2}], "agreement": {"margin": 0.05, "all methods": {"on_each_member's_sign": {"agree": 2, "disagree": 0}, "on_each_pair's_order": {"agree": 0, "disagree": 0, "too_close_to_tell": 1}}, "HISS against HSE06": {"on_each_member's_sign": {"agree": 2, "disagree": 0}, "on_each_pair's_order": {"agree": 0, "disagree": 0, "too_close_to_tell": 1}, "mean_difference": 0.045, "mean_absolute_difference_as_percent_of_the_mean_size": 12.0, "mean_absolute_difference_in_changes_between_members_as_percent_of_their_mean_size": null}, "r²SCAN against HSE06": {"on_each_member's_sign": {"agree": 2, "disagree": 0}, "on_each_pair's_order": {"agree": 0, "disagree": 0, "too_close_to_tell": 1}, "mean_difference": 0.05, "mean_absolute_difference_as_percent_of_the_mean_size": 13.3, "mean_absolute_difference_in_changes_between_members_as_percent_of_their_mean_size": null}, "r²SCAN+rVV10 against HSE06": {"on_each_member's_sign": {"agree": 2, "disagree": 0}, "on_each_pair's_order": {"agree": 0, "disagree": 0, "too_close_to_tell": 1}, "mean_difference": 0.05, "mean_absolute_difference_as_percent_of_the_mean_size": 13.3, "mean_absolute_difference_in_changes_between_members_as_percent_of_their_mean_size": null}, "RPBE against HSE06": {"on_each_member's_sign": {"agree": 2, "disagree": 0}, "on_each_pair's_order": {"agree": 0, "disagree": 0, "too_close_to_tell": 1}, "mean_difference": -0.1, "mean_absolute_difference_as_percent_of_the_mean_size": 26.7, "mean_absolute_difference_in_changes_between_members_as_percent_of_their_mean_size": null}}}, {"quantity": "the top's height over the separated reactants, with the site neutral, any molecule in the gas and any carrier at the band edge of 4H-SiC, in eV", "methods_and_checks": ["Plane-wave PAW DFT, with waves that fade out about a cutoff of 510 eV and end at 561, the one k-point (¼, ¼, ¼) and 0.01 eV of Gaussian smearing. A learned potential proposed each route, and r²SCAN and HSE06 each relaxed its ends and its elastic band, unless a member's note says otherwise. The other hybrids are single points on HSE06's path, and the other functionals on r²SCAN's. Each member has its own lowest route, so the partner atoms can differ, as well as what the series changes. A route has a start and an end. Each is this route's own local minimum, with the reactants or the products side by side, and their lowest form can lie well under it. A site alone was relaxed once from the clean stack's structure, with no search for lower forms. Against 10 measured activation energies of H₂'s reaction with dangling bonds and of the H's loss, with zero-point terms, HSE06 was 0.35 eV off on average (16% of their size). That missed our marks, but beat predicting no change between like cases. The others' mean misses were: HISS 0.36 eV (17%), r²SCAN 0.39 eV (18%). At the Si and Ge of a channel, its barriers counted from H₂ in the gas were on average 0.33 eV too low (21%), and its energies to free an H atom 0.48 eV too high (18%). Some of the measured barriers count from H₂ dissolved in the oxide, which could move that first error by 0.1 eV (6%) either way. Those are all in Si, SiGe, SiC or SiO₂, and no other material's, passivant's or step's energy was checked."], "members": [{"member": "a dangling bond on Si, backed by three C, at H183, 0.8 Å into the 4H-SiC from interface 1, the Si face, (0001), of 4H-SiC under SiO₂", "note": "In HSE06 the step between the relaxed ends differs from its name, as Si211–O284 also breaks. The two paths differ in whether Si211–O284 changes, so some of the functionals' spread may come from that.", "HSE06": 2.57, "HISS": 2.65, "r²SCAN": 2.33, "r²SCAN+rVV10": 2.06, "RPBE": 2.91}, {"member": "a dangling bond on Si, backed by three O, at H189, 4.6 Å into the amorphous SiO₂ from interface 1, the Si face, (0001), of 4H-SiC under SiO₂", "note": "In HSE06 the step between the relaxed ends differs from its name, as Si197–O284 also breaks. In HSE06 the program warned that an end may lie above its minimum, which would make the barrier from it too low. In r²SCAN the top still has the start's bonds unstretched. They change between other images, where a top of their own wasn't climbed, and could be higher. The two paths differ in whether Si197–O284 changes, so some of the functionals' spread may come from that.", "HSE06": 1.51, "HISS": 1.51, "r²SCAN": 1.25, "r²SCAN+rVV10": 1.03, "RPBE": 1.82}], "agreement": {"margin": 0.05, "all methods": {"on_each_member's_sign": {"agree": 2, "disagree": 0}, "on_each_pair's_order": {"agree": 1, "disagree": 0}}, "HISS against HSE06": {"on_each_member's_sign": {"agree": 2, "disagree": 0}, "on_each_pair's_order": {"agree": 1, "disagree": 0}, "mean_difference": 0.04, "mean_absolute_difference_as_percent_of_the_mean_size": 2.0, "mean_absolute_difference_in_changes_between_members_as_percent_of_their_mean_size": 7.5}, "r²SCAN against HSE06": {"on_each_member's_sign": {"agree": 2, "disagree": 0}, "on_each_pair's_order": {"agree": 1, "disagree": 0}, "mean_difference": -0.25, "mean_absolute_difference_as_percent_of_the_mean_size": 12.3, "mean_absolute_difference_in_changes_between_members_as_percent_of_their_mean_size": 1.9}, "r²SCAN+rVV10 against HSE06": {"on_each_member's_sign": {"agree": 2, "disagree": 0}, "on_each_pair's_order": {"agree": 1, "disagree": 0}, "mean_difference": -0.495, "mean_absolute_difference_as_percent_of_the_mean_size": 24.3, "mean_absolute_difference_in_changes_between_members_as_percent_of_their_mean_size": 2.8}, "RPBE against HSE06": {"on_each_member's_sign": {"agree": 2, "disagree": 0}, "on_each_pair's_order": {"agree": 1, "disagree": 0}, "mean_difference": 0.325, "mean_absolute_difference_as_percent_of_the_mean_size": 15.9, "mean_absolute_difference_in_changes_between_members_as_percent_of_their_mean_size": 2.8}}}]}